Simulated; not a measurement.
{"formula": "SrLaAuTe3", "space_group": "P2_1/m", "property": "electric field gradients and quadrupole couplings", "method": {"name": "r²SCAN+rVV10", "program": "dft", "known_error": "These runs use's own PAW data, which differ from the ground state's."}, "notes": ["The gradients are for atoms at rest. Vzz is the tensor's principal value of largest size. A coupling is the size of eQVzz/h, for the isotope's tabulated quadrupole moment Q (Stone, IAEA, INDC(NDS)-0833, 2021). A site's number counts its element's sites in the structure's order.", "Spin–orbit coupling is left out, which can move the gradients at and beside Au and Te. In our tests it moved some heavy elements' by next to nothing, and Bi's in Bi₂Se₃ by over half.", "The remaining notes are on the crystal's structure and ground state.", "Without spin–orbit coupling, a narrow gap in r²SCAN+rVV10 of a compound of Sb, Te, Hg or Tl can be too wide as well as too narrow."], "caution": "The crystal's structure or ground state is in some doubt; see the notes after the results.", "structure": {"cell": {"a": 9.077, "b": 4.465, "c": 10.088, "beta": 102.84}, "sites": [["Sr", "2e", 0.1937, 0.25, 0.2556], ["La", "2e", 0.6818, 0.25, 0.1706], ["Au", "2e", 0.0907, 0.25, 0.5845], ["Te", "2e", 0.0767, 0.25, 0.8604], ["Te", "2e", 0.5748, 0.25, 0.8387], ["Te", "2e", 0.7505, 0.25, 0.489]], "relaxed_in": "r²SCAN+rVV10", "starting_structure": "a calculated one from the Open Quantum Materials Database"}, "values": {"sites": {"Sr": {"Vzz_1e21_V_per_m2": -2.73, "asymmetry": 0.74, "isotope": "87Sr", "quadrupole_coupling_size_MHz": 20.1, "highest_NQR_line_MHz": 3.19}, "La": {"Vzz_1e21_V_per_m2": -2.39, "asymmetry": 0.34, "isotope": "139La", "quadrupole_coupling_size_MHz": 11.9, "highest_NQR_line_MHz": 2.52}, "Au": {"Vzz_1e21_V_per_m2": 7.43, "asymmetry": 0.12, "Vzz_axis": "at 69° to its shortest bond (to Te)", "isotope": "197Au", "quadrupole_coupling_size_MHz": 98.2, "highest_NQR_line_MHz": 49.2}, "Te1": {"Vzz_1e21_V_per_m2": 27.5, "asymmetry": 0.0}, "Te2": {"Vzz_1e21_V_per_m2": -2.93, "asymmetry": 0.4}, "Te3": {"Vzz_1e21_V_per_m2": -33.5, "asymmetry": 0.48}}}, "ground_state": {"method": "r²SCAN+rVV10", "program": "dft", "energy_above_hull_meV_per_atom": 71, "magnetic_order": "none"}, "notes_on_the_results": {"notes": ["By Löwdin's projections in the DFT code, Au's d orbitals hold 9.77 electrons, and dxy + dx²−y² − (dxz + dyz)/2 − dz² is −0.01, with z along the axis of Vzz. These counts move charge from anions to cations, so they compare only between sites with like neighbours, and to about 0.03 electron. A positive imbalance makes Vzz more positive, but uneven p orbitals, which aren't counted, often outweigh it.", "The gradient at Au is less sure than the known error says. Those of linear gold(I) were 11 to 38% too small, and those of square-planar gold(III) up to 1.9 mm/s off, most of all where the measured one is near zero.", "The remaining notes are on the crystal's structure and ground state.", "The crystal's relaxation moved far from the starting structure."]}, "run_times": {"this_property": ["r²SCAN+rVV10 single point with electric field gradients (12 atoms, 100 k-points): 35 s on 4 vCPUs (Intel Xeon).", "r²SCAN+rVV10 single point (12 atoms, 100 k-points): 22 s on 16 vCPUs (Intel Xeon).", "Together these used 8.2 vCPU-minutes."]}}